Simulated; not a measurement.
{"formula": "BaAmF5", "space_group": "C2/c", "property": "effective masses", "method": {"name": "r²SCAN without spin–orbit coupling or phonons, as the bare bands' conductivity masses, averaged over each edge's carriers at 300 K", "program": "The DFT code and BoltzTraP2 26.3.1"}, "notes": ["A carrier's mass is the harmonic mean over directions.", "The distance to the next band is the least at one k-point, among the states within 0.1 eV of the edge.", "The moments are held in their order, which a real crystal may have lost at 300 K. Another order, even of nearly the same energy, can halve or double a heavy mass.", "Values are capped at 50 mₑ. A heavier mass is only rough, and the interpolation's noise can make it far too light.", "In reality an actinide's 5f bands are much changed by spin–orbit coupling and by correlation, which are left out, so the figures for any edge that is made of them are only a rough guide.", "Coordinates of k are in the reciprocal axes of the conventional cell.", "The remaining notes are on the crystal's structure and ground state.", "One compound that might be among its lowest competing phases, Ba₄Am₃F₁₇ (structure by analogy, space group P1, with 48 atoms in its primitive cell), went uncalculated, so the energy above the hull may be too low.", "Nearly all the compounds of Am from which the hull is built are copies of like elements' compounds, so a missing competing phase is likelier than usual.", "A partly filled 5f shell has several states in r²SCAN, and a calculation can end in one that is up to 0.1 eV per atom above the lowest, with another gap and another ranking of the magnetic orders. In our tests against measurement, r²SCAN bound trivalent americium too weakly, by about 0.8 eV for each Am atom, and tetravalent by 0.4. So it can make americium divalent where it really isn't.", "The ground state's moments on americium are the spins alone, without the orbital moments that spin–orbit coupling brings. In trivalent americium, the usual kind, the orbital moment cancels the spin, so americium may really have no moment.", "r²SCAN puts the filled 5f levels of americium too high and the empty ones too low, so the real gap may be much wider than r²SCAN's, as it was by 1.5 to 2 eV in our tests of three dioxides.", "With spin–orbit coupling a gap in r²SCAN is usually too narrow, so it needn't be nearer the real one than the gap without.", "r²SCAN can choose the wrong magnetic order, or give one to a crystal that really has none."], "caution": "Some of these results are doubtful; see the notes after them.", "structure": {"cell": {"a": 4.506, "b": 16.578, "c": 6.026, "beta": 92.91}, "sites": [["Ba", "4e", 0, 0.176, 0.25], ["Am", "4e", 0, 0.4254, 0.25], ["F", "4e", 0, 0.8797, 0.25], ["F", "8f", 0.0133, 0.3121, 0.0061], ["F", "8f", 0.2273, 0.4606, 0.6007]], "relaxed_in": "r²SCAN", "starting_structure": "a guess, made by putting other elements into another crystal's structure, with its cell estimated from like compounds, by learned potentials and a fit to DFT's volumes"}, "values": {"electron_mass_mₑ": "over 50", "electron_masses_by_direction_mₑ": {"at 2° from the normal to the bc plane": 26, "at 2° from c": "over 50", "along b": "over 50"}, "electron_density_of_states_mass_mₑ": 22, "effective_density_of_conduction_states_at_300_K_per_cm3": 2.5e+21, "conduction_bottom_at": "zone-boundary point k = (0, 1, 0.5)", "distance_to_the_next_conduction_band_of_its_spin_eV": 2.64, "hole_mass_mₑ": "over 50", "hole_masses_by_direction_mₑ": {"along a": "over 50", "normal to the ab plane": "over 50", "along b": "over 50"}, "hole_density_of_states_mass_mₑ": 39, "effective_density_of_valence_states_at_300_K_per_cm3": 6.1e+21, "valence_top_at": "zone-boundary point k = (0.5, 0.5, −0.5)", "distance_to_the_next_valence_band_of_its_spin_eV": 0.05}, "ground_state": {"method": "r²SCAN", "program": "dft", "energy_above_hull_meV_per_atom": 0, "magnetic_order": "antiferromagnetic"}, "notes_on_the_results": {"notes": ["Spin–orbit coupling, which is left out, takes much of r²SCAN's gap, so the real masses may be far from these, and even several times lighter.", "Electrons, whose edge lies at the zone-boundary point k = (0, 1, 0.5): 25.8 mₑ at 2° from the normal to the bc plane, 190 at 2° from c and 950 along b, with a harmonic mean of 67. Their density-of-states mass, with all bands and valleys, is 21.8 mₑ. At the edge's own wavevector, the next band of its spin lies 2.64 eV higher. Among the states within 0.1 eV of the edge, that vertical distance is no smaller.", "Holes, whose edge lies at the zone-boundary point k = (0.5, 0.5, −0.5): 82 mₑ along a, 540 normal to the ab plane and 42000 along b, with a harmonic mean of 210. Their density-of-states mass, with all bands and valleys, is 39.2 mₑ. At the edge's own wavevector, the next band of its spin lies 0.05 eV lower. Among the states within 0.1 eV of the edge, that vertical distance is no smaller.", "HSE06 puts the valence top near k = (0.33, 0, 0.33), so the holes' masses may differ from these.", "The gap of these bands, 0.90 eV, is well under HSE06's, 3.79, so their edges may be other states than the real ones, or have other shapes."], "on_the_method": {"known_error": "We have no test on magnets or on bands as narrow as its electrons' and holes', whose masses depend strongly on the functional, and whose real carriers often hop as small polarons."}}, "run_times": {"this_property": ["r²SCAN single point with band energies, 5 runs (14 atoms, 162 k-points, spin-polarised): from 55 s to 2.9 min (both of those: bands at 320 k-points) on 16 vCPUs, summing to 9.3 min.", "BoltzTraP2, band interpolation and Boltzmann transport (14 atoms, 8 bands, 78 irreducible k-points): 4 s on 4 vCPUs (AMD EPYC).", "Together these used 2.5 vCPU-hours."]}}